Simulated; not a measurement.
{"formula": "Ba2Pt4CuGa3", "space_group": "P-4m2", "property": "Bader charges", "method": {"name": "r²SCAN, with Bader's analysis of the density", "program": "our DFT code", "known_error": "In our tests on over 100 crystals, our DFT code's and VASP's mean charges of an element differed by 0.01 e in the median, and by about 0.3 e at most, in perchlorates, where our DFT code's match a calculation with all the electrons."}, "notes": ["Sites are numbered by element in the order of the structure's list, and are given only where an element's atoms differ by 0.05 e or more.", "A Bader charge is not an oxidation state: in a salt it's usually smaller, and in an alloy it also counts how the atoms share the space.", "Our own script averages the atoms' charges, and gives any maximum of the density on a bond between two like atoms of a non-metal or metalloid to those atoms.", "Electrons between the atoms, as in an electride, count as an atom's unless the density has a maximum there.", "The values leave out spin–orbit coupling."], "values": {"mean_charges_e": {"Ba": 1.31, "Pt": -1.06, "Cu": 0.13, "Ga": 0.51}, "charges_of_unlike_sites_e": {"Pt1": -0.95, "Pt2": -0.92, "Pt3": -1.19, "Ga1": 0.47, "Ga2": 0.52}, "mean_basin_volumes_Å3": {"Ba": 23.6, "Pt": 25.0, "Cu": 14.5, "Ga": 14.7}}, "structure": {"cell": {"a": 4.467, "c": 10.322}, "sites": [["Ba", "2g", 0, 0.5, 0.2528], ["Pt", "1a", 0, 0, 0], ["Pt", "1b", 0.5, 0.5, 0], ["Pt", "2g", 0, 0.5, 0.6283], ["Cu", "1c", 0.5, 0.5, 0.5], ["Ga", "1d", 0, 0, 0.5], ["Ga", "2g", 0, 0.5, 0.88]], "relaxed_in": "r²SCAN", "starting_structure": "a calculated one from the Alexandria database"}, "ground_state": {"method": "r²SCAN", "program": "our DFT code", "energy_above_hull_meV_per_atom": 57, "magnetic_order": "none"}, "run_times": {"this_property": ["Our DFT code, r²SCAN single point with Bader charges (10 atoms, 432 k-points): 83 s on 4 vCPUs (Intel Xeon)."]}}